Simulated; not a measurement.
{"series": "Mg adatoms on metals' fcc (110) faces", "what_changes": "the substrate's metal", "about": "These values are gathered from the members' own records, and the series may have further members that aren't given here. A pair of members is compared in the methods that have both. The methods disagree on it if two put it in opposite orders, each by more than any stated margin, and it's otherwise too close to tell if one is within that margin. Signs are counted likewise. A percentage is null where the mean size is within the margin. Agreement between methods doesn't show that they're right.", "quantities": [{"quantity": "barrier for hopping, in the easiest direction, in eV", "methods_and_checks": ["Plane-wave PAW in the DFT code. Sites and paths were searched on a learned potential that was corrected to each member's first method, and were converged in every semilocal one, while any hybrid's values are single points. A barrier for hopping is the highest saddle on the lowest route that was found from the adatom's lowest site to a copy of it, less that site's energy. On flat faces, mostly of metals, r²SCAN+rVV10's barriers have a median error of 26% against 87 measurements, which misses our mark of 20%."], "members": [{"member": "Al(110)", "r²SCAN+rVV10": 0.339, "PBEsol": 0.298, "RPBE": 0.3}, {"member": "Cu(110)", "note": "Its own record lists a doubt.", "r²SCAN+rVV10": 0.126, "PBEsol": 0.136, "RPBE": 0.126}, {"member": "Rh(110)", "note": "Its own record lists a doubt.", "PBEsol": 0.248, "r²SCAN+rVV10": 0.199, "RPBE": 0.229}, {"member": "Ag(110)", "r²SCAN+rVV10": 0.148, "PBEsol": 0.165, "RPBE": 0.138}, {"member": "Ir(110)", "note": "Its own record lists a doubt.", "PBEsol": 0.288, "r²SCAN+rVV10": 0.279, "RPBE": 0.268}], "agreement": {"margin": 0.02, "all methods": {"on_each_member's_sign": {"agree": 5, "disagree": 0}, "on_each_pair's_order": {"agree": 8, "disagree": 0, "too_close_to_tell": 2}}, "PBEsol against r²SCAN+rVV10": {"on_each_member's_sign": {"agree": 5, "disagree": 0}, "on_each_pair's_order": {"agree": 9, "disagree": 0, "too_close_to_tell": 1}, "mean_difference": 0.0088, "mean_absolute_difference_as_percent_of_the_mean_size": 11.5, "mean_absolute_difference_in_changes_between_members_as_percent_of_their_mean_size": 33.8}, "RPBE against r²SCAN+rVV10": {"on_each_member's_sign": {"agree": 5, "disagree": 0}, "on_each_pair's_order": {"agree": 9, "disagree": 0, "too_close_to_tell": 1}, "mean_difference": -0.006, "mean_absolute_difference_as_percent_of_the_mean_size": 8.2, "mean_absolute_difference_in_changes_between_members_as_percent_of_their_mean_size": 26.8}}}, {"quantity": "barrier for hopping, in any other direction, in eV", "methods_and_checks": ["Plane-wave PAW in the DFT code. Sites and paths were searched on a learned potential that was corrected to each member's first method, and were converged in every semilocal one, while any hybrid's values are single points. A barrier for hopping is the highest saddle on the lowest route that was found from the adatom's lowest site to a copy of it, less that site's energy. On flat faces, mostly of metals, r²SCAN+rVV10's barriers have a median error of 26% against 87 measurements, which misses our mark of 20%."], "members": [{"member": "Al(110)", "r²SCAN+rVV10": 0.754, "PBEsol": 0.717, "RPBE": 0.613}, {"member": "Cu(110)", "note": "Its own record lists a doubt.", "r²SCAN+rVV10": 0.863, "PBEsol": 0.871, "RPBE": 0.724}, {"member": "Rh(110)", "note": "Its own record lists a doubt.", "PBEsol": 1.179, "r²SCAN+rVV10": 1.139, "RPBE": 1.064}, {"member": "Ag(110)", "r²SCAN+rVV10": 0.785, "PBEsol": 0.859, "RPBE": 0.671}, {"member": "Ir(110)", "note": "Its own record lists a doubt.", "PBEsol": 1.164, "r²SCAN+rVV10": 1.173, "RPBE": 1.053}], "agreement": {"margin": 0.02, "all methods": {"on_each_member's_sign": {"agree": 5, "disagree": 0}, "on_each_pair's_order": {"agree": 8, "disagree": 0, "too_close_to_tell": 2}}, "PBEsol against r²SCAN+rVV10": {"on_each_member's_sign": {"agree": 5, "disagree": 0}, "on_each_pair's_order": {"agree": 8, "disagree": 0, "too_close_to_tell": 2}, "mean_difference": 0.0152, "mean_absolute_difference_as_percent_of_the_mean_size": 3.6, "mean_absolute_difference_in_changes_between_members_as_percent_of_their_mean_size": 22.7}, "RPBE against r²SCAN+rVV10": {"on_each_member's_sign": {"agree": 5, "disagree": 0}, "on_each_pair's_order": {"agree": 9, "disagree": 0, "too_close_to_tell": 1}, "mean_difference": -0.118, "mean_absolute_difference_as_percent_of_the_mean_size": 12.5, "mean_absolute_difference_in_changes_between_members_as_percent_of_their_mean_size": 13.2}}}, {"quantity": "barrier for exchange with a surface atom, in eV", "methods_and_checks": ["Plane-wave PAW in the DFT code. Sites and paths were searched on a learned potential that was corrected to each member's first method, and were converged in every semilocal one, while any hybrid's values are single points. In an exchange the adatom takes a surface atom's place, and that atom becomes the adatom. On flat faces, mostly of metals, r²SCAN+rVV10's barriers have a median error of 26% against 87 measurements, which misses our mark of 20%."], "members": [{"member": "Al(110)", "r²SCAN+rVV10": 0.344, "PBEsol": 0.276, "RPBE": 0.26}, {"member": "Cu(110)", "note": "Its own record lists a doubt.", "r²SCAN+rVV10": 0.326, "PBEsol": 0.331, "RPBE": 0.205}, {"member": "Rh(110)", "note": "Its own record lists a doubt.", "PBEsol": 0.93, "r²SCAN+rVV10": 0.718, "RPBE": 0.702}, {"member": "Ag(110)", "r²SCAN+rVV10": 0.185, "PBEsol": 0.212, "RPBE": 0.116}, {"member": "Ir(110)", "note": "Its own record lists a doubt.", "PBEsol": 1.277, "r²SCAN+rVV10": 1.158, "RPBE": 1.037}], "agreement": {"margin": 0.02, "all methods": {"on_each_member's_sign": {"agree": 5, "disagree": 0}, "on_each_pair's_order": {"agree": 9, "disagree": 1}}, "PBEsol against r²SCAN+rVV10": {"on_each_member's_sign": {"agree": 5, "disagree": 0}, "on_each_pair's_order": {"agree": 9, "disagree": 0, "too_close_to_tell": 1}, "mean_difference": 0.059, "mean_absolute_difference_as_percent_of_the_mean_size": 15.8, "mean_absolute_difference_in_changes_between_members_as_percent_of_their_mean_size": 28.8}, "RPBE against r²SCAN+rVV10": {"on_each_member's_sign": {"agree": 5, "disagree": 0}, "on_each_pair's_order": {"agree": 9, "disagree": 0, "too_close_to_tell": 1}, "mean_difference": -0.0822, "mean_absolute_difference_as_percent_of_the_mean_size": 15.0, "mean_absolute_difference_in_changes_between_members_as_percent_of_their_mean_size": 11.2}}}, {"quantity": "adsorption energy, in eV", "methods_and_checks": ["Plane-wave PAW in the DFT code. Sites and paths were searched on a learned potential that was corrected to each member's first method, and were converged in every semilocal one, while any hybrid's values are single points. An adsorption energy is from the clean slab and the free atom, and is negative where the atom binds. Against 26 measured adsorption energies of metal atoms, nearly all on metals, r²SCAN+rVV10's median error is 26% (0.53 eV; always guessing the measured median gives 15%), and it binds too strongly in 21. That misses our mark of 10%."], "members": [{"member": "Al(110)", "r²SCAN+rVV10": -1.81, "PBEsol": -1.733, "RPBE": -1.332}, {"member": "Cu(110)", "note": "Its own record lists a doubt.", "r²SCAN+rVV10": -2.26, "PBEsol": -2.2, "RPBE": -1.57}, {"member": "Rh(110)", "note": "Its own record lists a doubt.", "PBEsol": -3.209, "r²SCAN+rVV10": -3.191, "RPBE": -2.541}, {"member": "Ag(110)", "r²SCAN+rVV10": -2.006, "PBEsol": -2.045, "RPBE": -1.36}, {"member": "Ir(110)", "note": "Its own record lists a doubt.", "PBEsol": -3.468, "r²SCAN+rVV10": -3.606, "RPBE": -2.797}], "agreement": {"margin": 0.02, "all methods": {"on_each_member's_sign": {"agree": 5, "disagree": 0}, "on_each_pair's_order": {"agree": 10, "disagree": 0}}, "PBEsol against r²SCAN+rVV10": {"on_each_member's_sign": {"agree": 5, "disagree": 0}, "on_each_pair's_order": {"agree": 10, "disagree": 0}, "mean_difference": 0.0436, "mean_absolute_difference_as_percent_of_the_mean_size": 2.6, "mean_absolute_difference_in_changes_between_members_as_percent_of_their_mean_size": 9.4}, "RPBE against r²SCAN+rVV10": {"on_each_member's_sign": {"agree": 5, "disagree": 0}, "on_each_pair's_order": {"agree": 10, "disagree": 0}, "mean_difference": 0.655, "mean_absolute_difference_as_percent_of_the_mean_size": 25.4, "mean_absolute_difference_in_changes_between_members_as_percent_of_their_mean_size": 14.8}}}]}